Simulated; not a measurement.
{"formula": "WC", "space_group": "P-6m2", "property": "relaxed structure and ground state", "method": {"name": "LAK", "program": "VASP 6.6.1", "in_general": "The crystal is relaxed with density functional theory in VASP, a plane-wave PAW code, using LAK, a meta-GGA functional, with spin. DFT starts from a learned potential's guess (PET-MAD or PET-OMat) where that lies near the starting structure, and from the starting structure too where the guess goes far. A few collinear magnetic orders are tried wherever a moment survives, and the relaxation keeps the starting symmetry unless such an order lowers it. All this is at 0 K, for perfectly ordered crystals, without zero-point energy, spin–orbit coupling, a Hubbard U or long-range dispersion forces. VASP gives the energies, forces and stresses, and our own optimiser moves the atoms and the cell, with the stress corrected for the finite cutoff."}, "structure": {"cell": {"a": 2.926, "c": 2.851}, "sites": [["W", "1a", 0, 0, 0], ["C", "1d", "1/3", "2/3", 0.5]], "relaxed_in": "LAK", "starting_structure": "a measured one from the Crystallography Open Database", "before_relaxation": {"space_group": "P-6m2", "cell": {"a": 2.906, "c": 2.838}, "sites": [["W", "1a", 0, 0, 0], ["C", "1d", "1/3", "2/3", 0.5]]}}, "values": {"volume_Å3_per_atom": 10.57, "density_g_per_cm3": 15.39, "formation_energy_eV_per_atom": -0.07, "band_gap_eV": 0.0, "magnetic_order": "none"}, "measured": ["Measured at 300 K: a = 2.906 Å and c = 2.838 Å (Litasov et al., Journal of Applied Physics, 2010; COD 1501516). The relaxed volume is 1.9% larger."], "notes_on_the_results": {"notes": ["Relaxed WC: space group P-6m2, 2 atoms in the primitive cell, 10.57 Å³ per atom, 15.39 g/cm³", "Neighbours: W has 6 C at 2.21 Å and 8 W (2 at 2.85 and 6 at 2.93 Å) [WC₆ trigonal prism]. C has 6 W at 2.21 Å.", "Formation energy: −0.070 eV per atom, from bcc W (space group Im-3m) and graphite (space group P6_3/mmc).", "Magnetism: no moments. No lower state came from starting with parallel spins.", "Band gap (LAK): none, so it is a metal. Its electrons could fill whole bands, but these overlap the next by at least 1.35 eV. The density of states at the Fermi level, averaged over about 0.1 eV, is 0.10 per eV per atom."]}, "run_times": {"this_calculation": ["VASP, LAK single point, 3 runs (2 atoms, light settings): from 21 s (13×13×13 k-mesh) to 4.5 min (13×13×13 k-mesh, spin-polarised) on 4 vCPUs (AMD EPYC), summing to 6.5 min.", "The learned potential PET-OMat, finite-difference Hessian to precondition DFT's relaxation, 2 runs (2 atoms): 9 s each on 4 vCPUs.", "VASP, LAK relaxation, 2 runs (2 atoms, 3 steps): 75 s (14×14×14 k-mesh) and 1.8 min (6,156 k-points) on 4 vCPUs (AMD EPYC).", "VASP, LAK single point with band energies (2 atoms, 2,366 k-points, bands at 370 k-points): 63 s on 4 vCPUs (AMD EPYC).", "Together these used 44 vCPU-minutes."]}}